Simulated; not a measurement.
{"material": "amorphous SiO₂/largely crystalline HfO₂ with an oxide layer of 75% Zr and 25% P", "family": "dipole layers between amorphous silica and largely crystalline hafnia", "design": {"dopant": "P", "codopant": "Zr", "share": 75}, "added_cations_1e14_per_cm2": {"P": 1.81, "Zr": 5.44}, "method": "Learned potentials made this structure. NEP89 quenched the two films, and PET-MAD relaxed them, and then, with every mass set to 25 u, melted the middle of the stack at 5000 K, held it at 3200 K for 4.5 ps, cooled it to 1400 K in 9 ps and then to 100 K, and relaxed it. r²SCAN at 500 eV (PAW, Γ point, dipole correction) then relaxed it for up to 12 steps, towards 0.12 eV/Å. Atoms tagged 0 stayed where the potentials put them, and those tagged 2 moved as one body. The undoped stacks' and crystalline oxides' values were calculated beforehand in the DFT code, with the same PAW files. A threshold shift is the vacuum step of a blank, which is the same stack with a layer of HfO₂, less this stack's. In trials with P alone, no chain of bonds joined the silica to the hafnia in 3 of 16 cells. The shift of such a cell is that of two separate faces with the oxide between them, and not of a bonded gate stack.", "check_against_measurements": "This method missed its check: for six elements, differences between mean shifts were 0.32 V off, where 0.25 was allowed and predicting no change gives 0.44. That supports a large change's direction, and not its size. The other quantities are unchecked. No measured shift was compared for P. No measured shift was compared for Zr.", "limits": "There is no silicon channel, gate metal or fixed charge, and the layer was put at the interface by hand. The potentials have no explicit long-range electrostatics. PET-MAD's energies favour large dipoles more than r²SCAN's do, so it probably exaggerates differences between layers. The slab's free faces can set its gap. The melt's height is fixed by an assumed volume for each oxide, which the added thickness mostly repeats.", "note": "This is one small glass. Its step scatters from glass to glass by 0.6 to 1.2 V, depending on the layer, so only the mean of many is a prediction. A state's shares are as the DFT code divides it among the atoms, and another division would give other shares.", "zero_of_the_shifts": "The blank only adds HfO₂ to HfO₂, which should shift nothing, yet its vacuum step lies 0.26 ± 0.05 V from that of the stack with no layer, for an unknown cause. So the zero of these shifts is unsure by about that much, and those from the blank were mostly more negative than the measured ones. This layer's mean shift is negative from the blank and positive from the stack with no layer, so the calculation doesn't show which way it moves a threshold.", "threshold_shift_of_all_cells_V": {"mean": -0.114, "standard_error": 0.075, "cells": 125, "mean_from_the_stack_with_no_layer": 0.138}, "r2SCAN": {"vacuum_step_hafnia_less_silica_eV": -2.216, "slab_gap_eV": 4.119, "highest_filled_state_shares": {"Si": 0.02, "O": 0.96, "Hf": 0.01, "Zr": 0.02, "P": 0.0}, "lowest_empty_state_shares": {"Si": 0.0, "O": 0.39, "Hf": 0.6, "Zr": 0.0, "P": 0.0}, "threshold_shift_V": 0.437, "largest_force_left_eV_per_angstrom": 0.102, "dopants": {"P": {"effective_coordination_number": 3.97, "oxygen_bond_angstrom": 1.547, "share_of_its_oxygens_on_Si": 0.0, "share_of_its_oxygens_on_Hf": 0.62}, "Zr": {"effective_coordination_number": 5.03, "oxygen_bond_angstrom": 2.069, "share_of_its_oxygens_on_Si": 0.17, "share_of_its_oxygens_on_Hf": 0.52}}, "Si_O_Si_bridges": 46, "oxygens_on_one_Si": 4, "O_O_bonds": 0}, "structure_from_the_learned_potentials": {"cell_angstrom": [10.5, 10.5, 30.0], "elements": "Si O O Si O O O O O O O O O O Si O O O O Si O Si O Si O O O Si O O Si O Si Si O O O O O Si O O Si Si Si Si Si O O O O O O Si Si O O O Si Si Si Si O O O O O O Si Si O O O O O Hf O O Hf Hf O O O Hf Hf O Hf O Hf O O Hf O O O O O O O O O O Hf Hf O Hf O Hf Hf Hf O O Hf O O O O O O O O Hf O O O O O O Hf O O Hf O Hf Hf O Hf O Hf Hf Hf O O O Zr O O O O O O O O O O O Zr O O P O Zr O Zr Zr O O P Zr", "tags": "0110000011001011011111110101001001100110111010111110011011000011000001101222211212122212221112222212212111211111211122111211212112221111222121221111111111111111111111111", "positions_angstrom": [[5.218, 5.362, 8.2], [1.396, 6.225, 11.722], [7.949, 3.919, 9.509], [4.324, 3.213, 6.311], [1.137, 1.319, 6.127], [6.629, 0.207, 6.329], [0.399, 10.289, 8.281], [4.559, 6.758, 7.641], [1.676, 5.442, 9.239], [2.56, 1.753, 12.707], [2.836, 3.386, 5.669], [2.194, 7.564, 6.857], [0.98, 8.045, 9.917], [7.838, 1.337, 8.447], [1.488, 3.798, 9.328], [9.748, 5.992, 10.197], [4.456, 1.588, 6.44], [9.29, 9.362, 10.182], [6.462, 6.657, 11.64], [9.276, 1.8, 12.182], [5.298, 5.299, 9.791], [4.43, 9.813, 9.69], [3.718, 0.333, 10.738], [6.33, 2.487, 12.107], [0.028, 6.51, 5.708], [9.521, 0.245, 12.537], [10.154, 7.907, 7.862], [0.833, 6.472, 10.248], [5.563, 3.87, 5.435], [4.366, 4.037, 7.734], [1.69, 3.028, 12.288], [4.326, 9.26, 6.488], [7.028, 4.199, 6.137], [9.331, 4.728, 9.26], [10.188, 8.254, 12.505], [3.38, 8.829, 8.853], [7.637, 2.713, 6.345], [5.396, 8.883, 10.635], [5.181, 1.495, 12.699], [1.472, 2.885, 6.405], [4.001, 5.838, 12.014], [7.621, 9.015, 12.047], [6.216, 8.25, 11.909], [0.607, 7.782, 6.539], [2.567, 5.839, 12.746], [0.201, 0.11, 6.66], [9.185, 9.315, 11.822], [5.903, 4.06, 12.141], [0.094, 2.712, 12.523], [7.837, 2.354, 12.778], [5.572, 8.369, 13.393], [1.792, 2.91, 7.997], [9.182, 0.542, 6.348], [5.436, 5.428, 11.399], [7.831, 2.288, 9.723], [9.522, 5.233, 7.758], [6.454, 2.072, 10.537], [2.134, 3.3, 10.726], [10.381, 8.952, 9.094], [7.81, 1.194, 6.845], [5.103, 0.162, 6.881], [3.623, 8.076, 7.427], [10.412, 3.571, 9.513], [9.068, 1.765, 10.591], [5.194, 0.178, 8.489], [0.514, 9.245, 5.824], [6.644, 5.122, 7.432], [0.252, 3.848, 5.932], [9.777, 5.136, 6.171], [3.754, 0.73, 12.335], [2.587, 6.994, 13.905], [8.309, 4.967, 5.449], [0.387, 9.917, 14.912], [5.473, 8.47, 22.74], [5.474, 5.751, 22.556], [1.976, 7.005, 24.138], [1.976, 5.752, 22.556], [7.06, 1.627, 15.481], [9.123, 5.67, 20.334], [5.471, 1.75, 24.129], [8.548, 7.933, 14.605], [3.721, 0.457, 24.494], [3.701, 10.22, 20.933], [7.222, 9.588, 23.026], [0.224, 4.343, 23.044], [1.97, 3.225, 22.747], [5.707, 5.619, 16.86], [7.22, 2.897, 24.563], [8.97, 1.75, 24.132], [8.973, 3.228, 22.751], [3.788, 4.82, 16.978], [3.744, 3.205, 18.423], [2.332, 2.064, 19.275], [7.222, 8.152, 24.56], [1.966, 0.501, 22.543], [8.977, 5.756, 22.562], [8.97, 0.503, 22.543], [1.975, 8.472, 22.74], [8.97, 9.389, 19.024], [0.221, 2.897, 24.565], [5.471, 0.499, 22.542], [5.609, 4.596, 18.81], [3.723, 4.34, 23.036], [1.872, 0.516, 20.376], [0.355, 4.552, 20.875], [5.412, 6.012, 20.348], [3.725, 8.153, 24.558], [1.926, 5.822, 20.505], [7.066, 3.238, 19.47], [0.061, 2.687, 18.056], [7.11, 9.699, 20.885], [3.726, 7.217, 20.331], [5.474, 7.004, 24.139], [5.247, 6.847, 15.369], [2.02, 9.483, 19.094], [5.131, 2.25, 19.67], [7.22, 0.455, 24.499], [3.726, 5.708, 24.511], [5.204, 9.706, 15.509], [7.166, 9.379, 17.022], [7.41, 1.652, 20.568], [3.724, 9.588, 23.022], [7.214, 4.562, 20.962], [3.644, 4.646, 20.724], [7.224, 5.709, 24.516], [4.386, 1.968, 17.09], [8.974, 8.475, 22.748], [0.22, 9.783, 20.906], [8.896, 0.284, 20.461], [5.474, 3.224, 22.744], [0.231, 5.709, 24.519], [1.97, 1.75, 24.131], [7.283, 6.902, 20.238], [5.534, 0.44, 20.432], [7.572, 7.928, 18.456], [5.064, 9.981, 18.625], [0.225, 9.59, 23.024], [0.218, 0.455, 24.499], [8.976, 7.007, 24.144], [0.234, 8.354, 19.142], [7.223, 4.342, 23.041], [10.307, 1.514, 19.667], [3.721, 2.898, 24.56], [0.228, 8.153, 24.558], [10.439, 7.96, 14.468], [9.328, 6.863, 18.658], [1.743, 6.787, 18.66], [0.249, 7.07, 20.734], [9.185, 2.831, 16.468], [8.961, 3.96, 19.017], [7.285, 1.964, 17.813], [0.454, 8.91, 17.088], [2.162, 4.313, 13.205], [5.46, 7.135, 18.44], [1.458, 4.096, 17.856], [3.234, 7.594, 16.758], [5.748, 0.521, 16.837], [7.391, 6.791, 16.805], [0.584, 6.361, 15.559], [1.06, 10.123, 16.298], [3.442, 9.925, 13.23], [6.777, 8.214, 15.341], [2.565, 9.956, 16.056], [3.742, 8.574, 14.628], [3.677, 8.348, 18.564], [6.922, 4.004, 16.358], [0.716, 0.975, 16.971], [7.666, 2.657, 16.422], [1.992, 5.92, 16.818]]}, "structure_after_r2SCAN": {"cell_angstrom": [10.5, 10.5, 30.0], "elements": "Si O O Si O O O O O O O O O O Si O O O O Si O Si O Si O O O Si O O Si O Si Si O O O O O Si O O Si Si Si Si Si O O O O O O Si Si O O O Si Si Si Si O O O O O O Si Si O O O O O Hf O O Hf Hf O O O Hf Hf O Hf O Hf O O Hf O O O O O O O O O O Hf Hf O Hf O Hf Hf Hf O O Hf O O O O O O O O Hf O O O O O O Hf O O Hf O Hf Hf O Hf O Hf Hf Hf O O O Zr O O O O O O O O O O O Zr O O P O Zr O Zr Zr O O P Zr", "tags": "0110000011001011011111110101001001100110111010111110011011000011000001101222211212122212221112222212212111211111211122111211212112221111222121221111111111111111111111111", "positions_angstrom": [[5.218, 5.362, 8.2], [1.311, 6.164, 11.726], [7.909, 3.906, 9.513], [4.324, 3.213, 6.311], [1.137, 1.319, 6.127], [6.629, 0.207, 6.329], [0.399, 10.289, 8.281], [4.559, 6.758, 7.641], [1.635, 5.417, 9.252], [2.494, 1.688, 12.701], [2.836, 3.386, 5.669], [2.194, 7.564, 6.857], [0.961, 8.025, 9.928], [7.838, 1.337, 8.447], [1.444, 3.773, 9.327], [9.7, 5.975, 10.19], [4.456, 1.588, 6.44], [9.274, 9.365, 10.167], [6.411, 6.596, 11.635], [9.211, 1.762, 12.198], [5.266, 5.266, 9.788], [4.427, 9.809, 9.674], [3.697, 0.312, 10.724], [6.268, 2.44, 12.102], [0.028, 6.51, 5.708], [9.434, 0.203, 12.553], [10.154, 7.907, 7.862], [0.782, 6.45, 10.242], [5.563, 3.87, 5.435], [4.366, 4.037, 7.734], [1.624, 2.965, 12.288], [4.326, 9.26, 6.488], [7.028, 4.199, 6.137], [9.292, 4.709, 9.246], [10.141, 8.208, 12.452], [3.38, 8.829, 8.853], [7.637, 2.713, 6.345], [5.384, 8.855, 10.605], [5.122, 1.446, 12.7], [1.472, 2.885, 6.405], [3.929, 5.782, 11.984], [7.586, 8.943, 12.019], [6.178, 8.194, 11.868], [0.607, 7.782, 6.539], [2.498, 5.759, 12.717], [0.201, 0.11, 6.66], [9.139, 9.287, 11.8], [5.83, 4.011, 12.141], [0.033, 2.662, 12.554], [7.768, 2.319, 12.787], [5.511, 8.305, 13.343], [1.792, 2.91, 7.997], [9.182, 0.542, 6.348], [5.377, 5.377, 11.392], [7.796, 2.276, 9.727], [9.522, 5.233, 7.758], [6.418, 2.034, 10.536], [2.061, 3.256, 10.733], [10.381, 8.952, 9.094], [7.81, 1.194, 6.845], [5.103, 0.162, 6.881], [3.623, 8.076, 7.427], [10.367, 3.543, 9.487], [9.023, 1.754, 10.61], [5.194, 0.178, 8.489], [0.514, 9.245, 5.824], [6.644, 5.122, 7.432], [0.252, 3.848, 5.932], [9.777, 5.136, 6.171], [3.7, 0.684, 12.32], [2.502, 6.907, 13.881], [8.309, 4.967, 5.449], [0.456, 9.789, 14.789], [5.372, 8.325, 22.618], [5.373, 5.606, 22.434], [1.875, 6.86, 24.016], [1.874, 5.607, 22.434], [7.0, 1.471, 15.389], [9.021, 5.522, 20.21], [5.37, 1.605, 24.007], [8.518, 7.87, 14.566], [3.62, 0.312, 24.372], [3.602, 10.071, 20.82], [7.121, 9.443, 22.904], [0.122, 4.198, 22.922], [1.869, 3.08, 22.625], [5.633, 5.478, 16.734], [7.119, 2.752, 24.442], [8.869, 1.605, 24.01], [8.872, 3.083, 22.629], [3.714, 4.683, 16.876], [3.655, 3.082, 18.32], [2.23, 1.916, 19.147], [7.121, 8.007, 24.438], [1.865, 0.357, 22.421], [8.876, 5.611, 22.44], [8.869, 0.358, 22.421], [1.874, 8.327, 22.618], [8.884, 9.241, 18.909], [0.12, 2.752, 24.443], [5.37, 0.354, 22.42], [5.535, 4.46, 18.688], [3.622, 4.195, 22.914], [1.773, 0.37, 20.254], [0.255, 4.4, 20.765], [5.307, 5.872, 20.219], [3.624, 8.009, 24.437], [1.821, 5.66, 20.366], [6.976, 3.092, 19.355], [0.008, 2.546, 17.965], [7.011, 9.548, 20.76], [3.622, 7.068, 20.21], [5.373, 6.859, 24.017], [5.18, 6.723, 15.266], [1.921, 9.349, 18.98], [5.037, 2.121, 19.581], [7.119, 0.31, 24.377], [3.625, 5.564, 24.389], [5.136, 9.576, 15.449], [7.083, 9.243, 16.945], [7.319, 1.497, 20.437], [3.623, 9.443, 22.9], [7.117, 4.408, 20.848], [3.55, 4.491, 20.592], [7.123, 5.564, 24.394], [4.333, 1.858, 17.0], [8.873, 8.33, 22.626], [0.124, 9.633, 20.791], [8.804, 0.134, 20.338], [5.372, 3.079, 22.623], [0.13, 5.564, 24.397], [1.869, 1.605, 24.009], [7.185, 6.749, 20.137], [5.433, 0.302, 20.313], [7.47, 7.79, 18.358], [4.968, 9.85, 18.524], [0.124, 9.445, 22.902], [0.117, 0.31, 24.378], [8.875, 6.862, 24.022], [0.144, 8.206, 19.022], [7.122, 4.197, 22.919], [10.22, 1.356, 19.553], [3.62, 2.753, 24.438], [0.127, 8.008, 24.436], [10.408, 7.837, 14.387], [9.229, 6.717, 18.554], [1.659, 6.662, 18.541], [0.166, 6.92, 20.618], [9.122, 2.68, 16.374], [8.877, 3.815, 18.919], [7.224, 1.815, 17.716], [0.372, 8.782, 16.962], [2.107, 4.245, 13.208], [5.362, 7.0, 18.332], [1.382, 3.99, 17.804], [3.149, 7.441, 16.645], [5.671, 0.394, 16.752], [7.308, 6.648, 16.717], [0.489, 6.202, 15.463], [1.033, 9.997, 16.214], [3.379, 9.861, 13.189], [6.719, 8.09, 15.247], [2.552, 9.84, 16.081], [3.672, 8.485, 14.555], [3.57, 8.207, 18.437], [6.859, 3.851, 16.255], [0.649, 0.842, 16.872], [7.606, 2.506, 16.324], [1.914, 5.77, 16.691]]}, "run_times": ["melt and quench of 2 cells with the learned potential PET-MAD, 64 runs (169 atoms): 2,249 to 5,240 s each on 4 vCPUs (AMD EPYC, Intel Xeon).", "r²SCAN relaxation, 126 runs (169 atoms): 118 to 813 s each on 16 vCPUs (AMD EPYC, Intel Xeon).", "HSE06 single point, 3 runs (169 atoms): 500 to 731 s each on 16 vCPUs (AMD EPYC)."]}